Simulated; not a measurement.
{"film": "amorphous In–Ga–Zn oxide (In:Ga:Zn = 1:2:1)", "defect": "none", "method": "Plane-wave PAW DFT in VASP 6.6.1, with the potentials In_d, Ga_d_GW, Zn, O and H, at 450 eV, in a periodic amorphous cell of about 72 metal atoms, made self-consistent at the one k-point (¼, ¼, ¼). Each run begins with a rough one in PBEsol, which in a charged cell gives a BRMIX warning, as it starts from neutral atoms. Every run is a single point at a structure that r²SCAN relaxed in our DFT code, in a cell that a learned potential had quenched. The O K edge is the absorption of X-rays by one O's 1s electron, in the dipole approximation, as the mean of three polarisations. The cell is made self-consistent, without spin, with a whole 1s electron or half of one taken from that O and from the cell, in the meta-GGA r²SCAN or LAK. With that density held, the empty levels are found at four special k-points. A line's energy is its level, plus the cost in total energy of the whole hole in the same functional, plus one constant for each method, which puts crystalline ZnO's highest peak at 537.6 eV, the median of seven published spectra, which span 1.1 eV. Lines are Gaussians, 1 eV wide at half height, and there are no vibrations or excitations of a second electron. Everything is for 528 to 548 eV. The edge is where the cross-section first reaches 0.25 Mb, the mean energy is weighted by it, and a peak is a maximum that stands out by 3% of the highest. An initial-state shift is the depth of r²SCAN's 1s level with no hole, less the mean in the perfect cell. The O were drawn at random. In, Ga and Zn count as bonded to O within 2.65, 2.35 and 2.5 Å, and to H within 2.45, 2.2 and 2.25, and H to O within 1.3.", "film's_making": "The film is modelled by 8 cubic, periodic and stoichiometric cells of 171 atoms, with no surface and no hydrogen of their own. A learned potential cooled each from a melt, at 10 K/ps from 1,900 to 700 K, at no pressure. r²SCAN relaxed the cells to zero pressure, though a cube keeps a shear stress of about 1 GPa, and aged them: it put a vacancy (neutral, and +2) or a proton at each O, or a hydride beside each metal atom, relaxed, undid that and relaxed again, and kept any form that was over 0.04 eV lower with no O–O or metal–metal bond. A wider search can still find lower ones. A sputtered or ALD film isn't made so, and its structure may differ.", "known_errors": "At three sites in r²SCAN with a whole hole, a 3×3×3 mesh in place of the four k-points changed the cross-section by 1% on average, and moved the edge and peaks by at most 0.1 eV, though a faint peak can come or go. No larger cell was tried, and no second code has repeated a spectrum.", "lab_check": "Six measured peaks of crystalline β-Ga₂O₃, In₂O₃ and Mg(OH)₂ were compared with our nearest ones. On the scale that we had fixed beforehand, from the highest peaks of ZnO and MgO, r²SCAN's with a whole hole were 1.0 eV off on average, or 30% of the peaks' spacing, which misses our bar of 15%. That matched different peaks of MgO, so after seeing the spectra we set the scale here on ZnO alone. On it the miss is 0.5 eV (15%) with a whole hole in either functional, which is no fresh test. Half a hole does as well on the oxides, but gives no separate first peak in the hydroxide. The heights weren't checked, and we found no measured spectrum of a film like these or of a defect.", "summary_of": "O K edges", "density_g/cm³": 5.66, "cells": 8, "the edge of an O drawn at random, in eV": {"values": 64, "mean": {"r²SCAN, whole hole": 532.27, "r²SCAN, half a hole": 532.26, "LAK, whole hole": 532.21}, "standard_deviation": {"r²SCAN, whole hole": 0.46, "r²SCAN, half a hole": 0.53, "LAK, whole hole": 0.47}, "least": {"r²SCAN, whole hole": 531.06, "r²SCAN, half a hole": 530.89, "LAK, whole hole": 531.0}, "most": {"r²SCAN, whole hole": 533.23, "r²SCAN, half a hole": 533.45, "LAK, whole hole": 533.1}, "mean_by_the_atom's_neighbours,_or_for_a_hydroxyl's_H_by_its_O's": {"Ga2Zn (6 values)": {"r²SCAN, whole hole": 532.64, "r²SCAN, half a hole": 532.8, "LAK, whole hole": 532.56}, "Ga3 (3 values)": {"r²SCAN, whole hole": 532.89, "r²SCAN, half a hole": 533.06, "LAK, whole hole": 532.79}, "In2Ga (7 values)": {"r²SCAN, whole hole": 531.84, "r²SCAN, half a hole": 531.77, "LAK, whole hole": 531.79}, "In2GaZn (6 values)": {"r²SCAN, whole hole": 532.14, "r²SCAN, half a hole": 532.04, "LAK, whole hole": 532.1}, "InGa2 (14 values)": {"r²SCAN, whole hole": 532.39, "r²SCAN, half a hole": 532.39, "LAK, whole hole": 532.36}, "InGa2Zn (4 values)": {"r²SCAN, whole hole": 532.71, "r²SCAN, half a hole": 532.68, "LAK, whole hole": 532.66}, "InGaZn (8 values)": {"r²SCAN, whole hole": 531.87, "r²SCAN, half a hole": 531.83, "LAK, whole hole": 531.81}, "InGaZn2 (4 values)": {"r²SCAN, whole hole": 532.34, "r²SCAN, half a hole": 532.29, "LAK, whole hole": 532.26}}}, "the mean energy of an O drawn at random, in eV": {"values": 64, "mean": {"r²SCAN, whole hole": 538.61, "r²SCAN, half a hole": 538.96, "LAK, whole hole": 538.58}, "standard_deviation": {"r²SCAN, whole hole": 0.27, "r²SCAN, half a hole": 0.31, "LAK, whole hole": 0.27}, "least": {"r²SCAN, whole hole": 538.06, "r²SCAN, half a hole": 538.33, "LAK, whole hole": 538.04}, "most": {"r²SCAN, whole hole": 539.14, "r²SCAN, half a hole": 539.62, "LAK, whole hole": 539.08}, "mean_by_the_atom's_neighbours,_or_for_a_hydroxyl's_H_by_its_O's": {"Ga2Zn (6 values)": {"r²SCAN, whole hole": 538.78, "r²SCAN, half a hole": 539.24, "LAK, whole hole": 538.73}, "Ga3 (3 values)": {"r²SCAN, whole hole": 539.1, "r²SCAN, half a hole": 539.58, "LAK, whole hole": 539.06}, "In2Ga (7 values)": {"r²SCAN, whole hole": 538.54, "r²SCAN, half a hole": 538.84, "LAK, whole hole": 538.51}, "In2GaZn (6 values)": {"r²SCAN, whole hole": 538.6, "r²SCAN, half a hole": 538.89, "LAK, whole hole": 538.59}, "InGa2 (14 values)": {"r²SCAN, whole hole": 538.63, "r²SCAN, half a hole": 539.01, "LAK, whole hole": 538.61}, "InGa2Zn (4 values)": {"r²SCAN, whole hole": 538.84, "r²SCAN, half a hole": 539.18, "LAK, whole hole": 538.82}, "InGaZn (8 values)": {"r²SCAN, whole hole": 538.47, "r²SCAN, half a hole": 538.76, "LAK, whole hole": 538.43}, "InGaZn2 (4 values)": {"r²SCAN, whole hole": 538.48, "r²SCAN, half a hole": 538.84, "LAK, whole hole": 538.43}}}, "film's_spectrum,_as_the_mean_of_64_O": {"cross-section_in_Mb_at_every_0.5_eV_from_528_eV": {"r²SCAN, whole hole": "0.00 0.00 0.00 0.00 0.00 0.01 0.03 0.08 0.19 0.37 0.58 0.79 0.93 0.97 0.93 0.88 0.84 0.81 0.81 0.81 0.79 0.74 0.68 0.64 0.61 0.57 0.52 0.47 0.43 0.40 0.37 0.36 0.35 0.34 0.34 0.34 0.34 0.34 0.34 0.34 0.34", "r²SCAN, half a hole": "0.00 0.00 0.00 0.00 0.01 0.02 0.05 0.12 0.22 0.35 0.50 0.66 0.81 0.90 0.93 0.94 0.93 0.93 0.96 0.98 0.98 0.93 0.88 0.84 0.80 0.75 0.69 0.63 0.57 0.52 0.48 0.45 0.43 0.41 0.41 0.40 0.39 0.39 0.39 0.39 0.39", "LAK, whole hole": "0.00 0.00 0.00 0.00 0.00 0.01 0.04 0.10 0.21 0.39 0.59 0.78 0.92 0.95 0.91 0.86 0.82 0.78 0.78 0.77 0.75 0.70 0.65 0.61 0.58 0.54 0.50 0.46 0.42 0.39 0.37 0.35 0.34 0.34 0.33 0.33 0.33 0.33 0.33 0.34 0.34"}, "peaks_in_eV_(and_Mb)": {"r²SCAN, whole hole": "534.4 (0.97)", "r²SCAN, half a hole": "537.7 (0.98)", "LAK, whole hole": "534.4 (0.95)"}, "edge_eV": {"r²SCAN, whole hole": 532.18, "r²SCAN, half a hole": 532.14, "LAK, whole hole": 532.12}, "mean_energy_eV": {"r²SCAN, whole hole": 538.62, "r²SCAN, half a hole": 538.96, "LAK, whole hole": 538.59}}}